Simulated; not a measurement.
{"formula": "Hf3Pt3Sb4", "space_group": "I-43d", "property": "electric field gradients and quadrupole couplings", "method": {"name": "r²SCAN", "program": "dft", "known_error": "In our tests on 74 crystals, 83 quadrupole couplings of various elements lay typically 10% from the measured ones, and within 25% four times in five, though small ones can be far off."}, "notes": ["The gradients are for atoms at rest. Vzz is the tensor's principal value of largest size. A coupling is the size of eQVzz/h, for the isotope's tabulated quadrupole moment Q (Stone, IAEA, INDC(NDS)-0833, 2021).", "Spin–orbit coupling is left out, which can move the gradients at and beside Hf, Pt and Sb. In our tests it moved some heavy elements' by next to nothing, and Bi's in Bi₂Se₃ by over half."], "caution": "The crystal's structure or ground state is in some doubt; see the notes after the results.", "structure": {"cell": {"a": 9.402}, "sites": [["Hf", "12a", 0.375, 0, 0.25], ["Pt", "12b", 0.875, 0, 0.25], ["Sb", "16c", 0.0915, 0.0915, 0.0915]], "relaxed_in": "r²SCAN", "starting_structure": "a calculated one from the Open Quantum Materials Database"}, "values": {"sites": {"Hf": {"Vzz_1e21_V_per_m2": 7.15, "asymmetry": 0.0, "isotope": "177Hf", "quadrupole_coupling_size_MHz": 582, "highest_NQR_line_MHz": 125}, "Pt": {"Vzz_1e21_V_per_m2": null}, "Sb": {"Vzz_1e21_V_per_m2": -16.0, "asymmetry": 0.0, "Vzz_axis": "along ⟨111⟩", "isotope": "121Sb", "quadrupole_coupling_size_MHz": 210, "highest_NQR_line_MHz": 62.9}}}, "ground_state": {"method": "r²SCAN", "program": "dft", "energy_above_hull_meV_per_atom": 100, "magnetic_order": "none"}, "notes_on_the_results": {"notes": ["In 10²¹ V/m², Vzz comes out as +8.07 (asymmetry 0.00) at Pt. That isn't given as a value, since it's what is left of large parts that cancel, on which our codes have disagreed.", "Among the atoms of Sb, Vzz lies along 4 different directions.", "By Löwdin's projections, Sb's p orbital along the axis of Vzz holds 1.32 electrons, and the two across it 1.15 each on average. These counts move charge from anions to cations, so they compare only between sites with like neighbours, and to about 0.03 electron. In our tests an imbalance of under 0.2 electron followed the gradient poorly.", "The remaining notes are on the crystal's structure and ground state.", "Without spin–orbit coupling, a narrow gap in r²SCAN of a compound of Sb, Te, Hg or Tl can be too wide as well as too narrow."]}, "run_times": {"this_property": ["r²SCAN single point with electric field gradients (20 atoms, 5×5×5 k-mesh): 48 s on 4 vCPUs (Intel Xeon).", "r²SCAN single point (20 atoms, 5×5×5 k-mesh): 1.8 min on 4 vCPUs (Intel Xeon).", "Together these used 11 vCPU-minutes."]}}